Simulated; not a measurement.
{"formula": "InAlF6", "space_group": "C2/m", "property": "relaxed structure and formation energy", "method": {"name": "r²SCAN+rVV10", "program": "dft", "known_error": "On layered crystals in our tests, it missed measured formation enthalpies by 0.08 eV per atom and volumes by 1.9% on average; but in 131 F-rich crystals, r²SCAN+rVV10, mostly without a U, made every volume smaller than the measured one, by 6% on average. Its competing phases and elements may have used any of our builds. Put on one zero, their energies agreed within 0.13 meV per atom in nine of ten, but about one magnetic run in fifty ended in another state."}, "notes": ["A learned potential took the relaxation's first steps, and DFT finished it. No distortion of lower symmetry was looked for, except any that an order of spins or orbitals brings, so the crystal may be unstable against one.", "The hull is built from a list of measured and predicted phases of these elements, in the same method. Most of those were relaxed by a learned potential and then loosely by DFT, which in a few left the potential's cell as it was.", "A label such as F1 counts that element's sites, in the structure's order.", "The formation energy is relative to fcc In, fcc Al and F₂ molecules.", "The gap of a halide in r²SCAN+rVV10 is typically 25 to 35% too narrow, by our tests."], "structure": {"cell": {"a": 4.964, "b": 8.056, "c": 4.855, "beta": 103.02}, "sites": [["In", "2a", 0, 0, 0], ["Al", "2d", 0, 0.5, 0.5], ["F", "4i", 0.2487, 0, 0.7135], ["F", "8j", 0.2063, 0.3485, 0.7353]], "relaxed_in": "r²SCAN+rVV10", "before_relaxation": {"source": "a calculated one from the Alexandria database", "space_group": "C2/m", "cell": {"a": 5.03, "b": 8.732, "c": 4.956, "beta": 103.34}, "sites": [["In", "2a", 0, 0, 0], ["Al", "2d", 0, 0.5, 0.5], ["F", "4i", 0.2585, 0, 0.723], ["F", "8j", 0.213, 0.3581, 0.7286]]}}, "values": {"formation_energy_eV_per_atom": -3.294, "energy_above_hull_meV_per_atom": 80, "cohesive_energy_eV_per_atom": 4.76, "band_gap_eV": 5.84, "gap_is_direct": false, "least_direct_gap_eV": 5.92, "density_g_per_cm3": 4.49, "volume_Å3_per_atom": 11.82, "magnetic_order": "none", "dimensions_of_bonding": 2, "is_polar": false, "nearest_neighbours_Å": {"Al–F": 1.79, "In–F": 2.06}, "neighbours": {"In": "6 F (2 at 2.06 and 4 at 2.10 Å) [InF₆ octahedron, angles 71 to 109°]", "Al": "6 F (2 at 1.79 and 4 at 1.82 Å) [AlF₆ octahedron, angles 84 to 96°]", "F1": "1 Al at 1.79 Å and 1 In at 2.06 Å (Al–F–In 173°)", "F2": "1 Al at 1.82 Å and 1 In at 2.10 Å (Al–F–In 102°)"}, "shortest_distances_of_other_pairs_Å": {"In–Al": 3.06}, "lowest_mixture_of_other_formulas": [{"formula": "AlF3", "space_group": "R-3c", "share_of_atoms": 0.5, "formation_energy_eV_per_atom": -3.908, "structure_is_from": "the Materials Project"}, {"formula": "InF3", "space_group": "Pnma", "share_of_atoms": 0.5, "formation_energy_eV_per_atom": -2.841, "structure_is_by_analogy": true}], "energy_above_that_mixture_meV_per_atom": 80}, "notes_on_the_results": {"notes": ["Through its 6 F, In shares edges with 2 Al, and corners with 2 Al. Through its 6 F, Al shares edges with 2 In, and corners with 2 In.", "The strongest bonds, judged by their lengths, form layers, and the shortest contact between those is F–F at 2.82 Å.", "Another structure of this formula, one from Alexandria in space group R-3, lies 77 meV per atom below the crystal. That structure has a formation energy of −3.372 eV per atom and 11.9 Å³ per atom, and is listed with 8 atoms in its primitive cell. On its own mesh of k-points, that structure's gap is 6.2 eV in r²SCAN+rVV10.", "The InF₃ in the mixture lies 9 meV per atom below a measured form, which is in space group R-3c (COD 1535574).", "No moments survive from a start with parallel spins.", "The band gap is indirect, from a point near k = (0.38, 0, −0.56) to Γ. The least direct gap lies at Γ. Here k is in the reciprocal axes of the conventional cell."]}, "run_times": {"relaxation_and_ground_state": ["The learned potential PET-MAD, first guess at the structure, which DFT may not use (8 atoms): 18 s on 4 vCPUs (AMD EPYC).", "r²SCAN+rVV10 single point (8 atoms, 96 k-points, spin-polarised): 7 s on 4 vCPUs (AMD EPYC).", "r²SCAN+rVV10 relaxation (8 atoms, 96 k-points, 8 steps): 13 s on 4 vCPUs (Intel Xeon).", "r²SCAN+rVV10 relaxation (8 atoms, 432 k-points, 2 steps): 7 s on 16 vCPUs (AMD EPYC).", "r²SCAN+rVV10 single point with band energies (8 atoms, 96 k-points, bands at 193 k-points): 5 s on 16 vCPUs (AMD EPYC).", "r²SCAN+rVV10 single point with band energies (8 atoms, 96 k-points, bands at 32 k-points): 7 s on 4 vCPUs (AMD EPYC).", "Together these used 6.2 vCPU-minutes."]}}